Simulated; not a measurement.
{"formula": "Ag6BiCl12", "space_group": "R-3", "property": "plasma frequency and Fermi velocity", "method": {"name": "r²SCAN+rVV10", "program": "The DFT code and BoltzTraP2 26.3.1", "known_error": "In our tests on 28 metals, its plasma frequencies missed the measured ones by 13% in the median and were mostly too high, most of all in the magnets Fe and FeSn, at 1.7 and 2.6 times the measured."}, "notes": ["BoltzTraP2 interpolated the bands from 226 irreducible k-points. The sums over the Fermi surface are at 300 K, without spin–orbit coupling. The plasma frequency is Drude's, unscreened. All electrons are taken to have one mean free path λ, which isn't calculated. Correlations that make electrons heavier are left out.", "These are the figures of the magnetic order that is given, and can change much with that order.", "The remaining notes are on the crystal's structure and ground state.", "Without a U, r²SCAN+rVV10 can turn an insulating oxide or halide with moments into a metal.", "r²SCAN+rVV10 can give a metal moments that are too large, or that the real one lacks, and can choose the wrong order."], "caution": "The crystal's structure or ground state is in some doubt; see the notes after the results.", "values": {"plasma_frequency_eV": 0.79, "rms_fermi_velocity_1e5_m_per_s": 1.06, "resistivity_times_mean_free_path_1e-16_ohm_m2": 94.0, "lowest_plasma_frequency_eV": 0.7, "highest_plasma_frequency_eV": 0.83, "resistivity_times_mean_free_path_along_best_axis_1e-16_ohm_m2": 86.3, "resistivity_times_mean_free_path_along_worst_axis_1e-16_ohm_m2": 114, "spin_polarisation_of_current_percent": -56}, "structure": {"cell": {"a": 13.377, "c": 9.864}, "sites": [["Ag", "18f", -0.0035, 0.4181, 0.3153], ["Bi", "3a", 0, 0, 0], ["Cl", "18f", 0.0593, 0.7644, 0.5423], ["Cl", "18f", 0.0672, 0.1873, 0.845]], "relaxed_in": "r²SCAN+rVV10", "starting_structure": "a calculated one from the Alexandria database"}, "ground_state": {"method": "r²SCAN+rVV10", "program": "dft", "energy_above_hull_meV_per_atom": 64, "magnetic_order": "ferromagnetic", "kind_of_order_is_decided_in_this_method": false}, "notes_on_the_results": {"notes": ["The plasma frequency is 0.83 eV in the ab plane and 0.70 along c, with a root mean square of 0.79.", "The resistivity times λ is 86.3 × 10⁻¹⁶ Ω m² in the ab plane and 114 along c, with a harmonic mean of 94.0.", "The mean plasma frequency is 0.37 eV for the majority spin and 0.70 eV for the minority spin, which add in squares. In these sums the two spins have 0.28 and 0.29 states per eV and atom, with root-mean-square velocities of 0.71 and 1.30 × 10⁵ m/s. With one relaxation time, the current's spin polarisation is 56%, in favour of the minority spin.", "The remaining notes are on the crystal's structure and ground state.", "The magnetic order is undecided, since the lowest states are too close to rank with confidence."]}, "run_times": {"this_property": ["r²SCAN+rVV10 single point with band energies, 5 runs (19 atoms, 6×6×6 k-mesh, spin-polarised): from 61 s (bands at 32 k-points) to 2.5 min (bands at 320 k-points) on 16 vCPUs (Intel Xeon), summing to 8.0 min.", "BoltzTraP2, band interpolation and Boltzmann transport, 3 runs (19 atoms): from 3 s (12 bands, 226 irreducible k-points) to 5 s (11 bands, 32 irreducible k-points) on 4 vCPUs (Intel Xeon), summing to 12 s.", "Together these used 2.2 vCPU-hours."]}}